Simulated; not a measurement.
{"formula": "DyNbO4", "space_group": "I4_1/a", "property": "point defect", "of": {"defect": "Tb on Dy's site"}, "method": {"name": "r²SCAN supercell at one k-point, searched from several starting structures in PBEsol, corrected for its size, and set against HSE06's band edges, with the 4f electrons of Tb held in the core, as many as Tb³⁺ has", "program": "VASP 6.6.1, with our DFT code for the band edges and the permittivity, and pydefect 0.10.1 for the correction", "known_error": "This sort of defect wasn't checked systematically, but donors' levels deeper than 0.1 eV were 0.4 eV from measured ones on average, and anion vacancies' 0.6 eV; any level at which the 4f shell of Tb gains or loses an electron is missing, and so is any charge that needs one; formation energies were 0.5 eV off for Schottky and Frenkel pairs, nearly all in halides, and a like calculation of neutral oxygen vacancies was 0.8 eV off."}, "notes": ["Charges from +2 to −2 were calculated, in a supercell of 60 atoms whose images lie 9.9 Å apart. There, at one mean-value k-point, away from Γ, VASP relaxed 17 defect structures with PBEsol, and then, with r²SCAN, the best at each charge that the defect held. A relaxation stops, often at its first step in the second functional, once it is predicted to gain under 4 meV more in the first or 8 meV in the second, and that gain is counted. One that runs out of steps may have up to 50 meV left. The size correction (after Kumagai and Oba) uses a static permittivity of 14 to 21 by axis.", "Aligned by the mean electrostatic potential, HSE06's valence-band top lies 0.70 eV below r²SCAN's, and its conduction-band bottom 0.45 eV above r²SCAN's, whose gap is 4.31 eV with the supercell's settings. The 4f electrons of Dy are held in the core, so any band edge, level or trapping that they would bring is left out. Unless it is said below, a deep level stays put while those edges move, so its depth changes by that edge's shift.", "The competing phases have Tb only as trivalent, so a real phase with another valence could raise the defect's least cost.", "The 4f electrons of Tb are held in the core, so any band edge, level or trapping that they would bring is left out.", "An electron that might trap itself beside it wasn't sought. This Tb has no valence electron left to give once the defect's charge is 0, so at +2 the further holes are on the host's atoms. Only the nearest neighbours are listed, so longer bonds may be left out. In such a compound of Nb, HSE06's gap may be too wide as well as too narrow, and the levels' depths err with it. The edges' error also passes into the formation energies of charged states, and of those with a shallow or localised carrier.", "The remaining notes are on the crystal's structure and ground state.", "Dy is calculated as trivalent, with its 4f electrons held in the core, so their moment and levels are left out. Its PAW file is pslibrary's, regenerated with an added f projector that was set by agreement with VASP.", "The gap in r²SCAN is usually too narrow, but the 4f levels that are left out, above all Pr's and Tb's, can really lie inside a wide gap, and make the real one narrower still."], "caution": "Some of these results are doubtful; see the notes after them.", "values": {"host_band_gap_eV": 5.46, "stable_charges": [0], "further_charges_may_be_stable": true, "transition_levels": [], "formation_energy_with_fermi_level_at_valence_band_top_eV": {"0": -0.01}, "formation_energy_with_fermi_level_in_mid_gap_eV": -0.01, "growth_for_these_energies": {"favours_the_defect": "most", "chemical_potentials_from_elements_at_0_K_eV": {"Tb": -9.1, "Dy": -9.14}, "in_equilibrium_with": ["solid TbNbO₄ from the Materials Project"]}}, "structure": {"origin_choice": 2, "cell": {"a": 5.191, "c": 10.965}, "sites": [["Dy", "4a", 0, 0.25, 0.125], ["Nb", "4b", 0, 0.25, 0.625], ["O", "16f", 0.1778, 0.0003, 0.2852]], "relaxed_in": "r²SCAN", "starting_structure": "a calculated one from the Materials Project"}, "ground_state": {"method": "r²SCAN", "program": "our DFT code", "energy_above_hull_meV_per_atom": 0, "magnetic_order_without_4f_moments": "none"}, "notes_on_the_results": {"notes": ["At a charge of 0, it has 8 O at 2.33 to 2.38 Å, where Dy had 8 O at 2.33 to 2.37 Å. At a charge of +2, it has 8 O at 2.24 to 2.46 Å, where Dy had 8 O at 2.33 to 2.37 Å, and one O atom has moved 1.1 Å off its site, and two O have formed a bond of 1.51 Å.", "The following capture's numbers are only for information, and aren't settled, since the energy of one of its two charges isn't. At a charge of +1 the defect can capture an electron from the conduction-band bottom, which frees 5.04 eV. The atoms then move, by 3.0 amu^½ Å in mass-weighted distance, and give 1.04 eV to phonons, so the emission peaks at 4.00 eV. Of that relaxation, 0.32 eV is the correction for the cell's size, mostly for the ions' polarisation beyond it. The motion and its forces are only those within the cell. By the forces that set off that motion, the phonons' mean energy is 52 meV, and so the Huang–Rhys factor is 20. That makes the band 0.55 eV wide at half its height in the cold, and 0.63 eV at 300 K. The two states' parabolas cross 3.8 eV up, which is the classical barrier to capture without light. Any error in HSE06's gap passes into these energies. This capture is at the level (+1/0), 0.42 eV above the valence-band top and 5.04 eV below the conduction-band bottom. That isn't among the levels above, since the state at a charge of +1 misses being stable by 0.19 eV where it comes nearest. In that state the hole traps itself. 57% of its orbital is on one O, with 15% on another O nearby. The first O's 2 bonds to Nb, of 1.89 to 2.74 Å, lengthen by 0.11 Å, its bond to Tb, of 2.33 Å, lengthens by 0.06 Å, and its bond to Dy, of 2.37 Å, lengthens by 0.08 Å.", "At a charge of +2, but for the move of the valence-band top to HSE06's, holes are bound hardly more deeply than in the perfect crystal, if at all, and may lie on the host. So that charge isn't counted. The charge +1 misses being stable by 0.19 eV. But its hole is taken to move with the valence-band top from r²SCAN to HSE06, which adds 0.70 eV, while those at +2 aren't, in much the same structure. So it may be stable, and its energy and levels aren't settled. Whether a charge more positive than 0 is stable isn't known, since that turns on an energy that this method can't give.", "These numbers aren't settled, and are only for information. With the Fermi level at the valence-band top, the formation energy came out at −1.23 eV at a charge of +2 and −0.43 eV at +1. A localised carrier's energy is from an orbital of the distorted cell without it, and moves with its band edge from r²SCAN to HSE06. Counted from the valence-band top, the runs put the level (+2/0) at 0.61 eV.", "O₂ is taken as no richer than at 1000 K and 1 bar, and all else is at 0 K. When neutral it costs about nothing, so it mixes freely with the host.", "Another form of this crystal is 3 meV per atom lower, so this one may be unstable to a distortion that this supercell can't hold."]}, "run_times": {"this_property": ["Our DFT code, r²SCAN single point (12 atoms, 75 k-points): 5 s on 4 vCPUs (Intel Xeon).", "Our DFT code, HSE06 single point with band energies (12 atoms, 32 k-points, bands at 3 k-points): 28 s on 16 vCPUs (AMD EPYC).", "Our DFT code, r²SCAN single point with band energies (12 atoms, 128 k-points, bands at 4 k-points): 5 s on 4 vCPUs (Intel Xeon).", "Our DFT code, r²SCAN DFPT Γ-point phonons, permittivity and Born charges with their ground state (12 atoms, 75 k-points): 5.8 min on 4 vCPUs (Intel Xeon 6975P-C).", "pydefect, finite-size charge corrections, 19 runs: 2 to 3 s each on 4 vCPUs (AMD EPYC), summing to 41 s.", "Its runs, timed or not, include those on the perfect crystal, and any on an element, but not those behind its hull of competing phases."]}}